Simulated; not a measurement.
{"material": "amorphous SiO₂/largely crystalline HfO₂ with an oxide layer of 75% Ge and 25% Ba", "family": "dipole layers between amorphous silica and largely crystalline hafnia", "design": {"dopant": "Ba", "codopant": "Ge", "share": 75}, "added_cations_1e14_per_cm2": {"Ba": 1.81, "Ge": 5.44}, "method": "Learned potentials made this structure. NEP89 quenched the two films, and PET-MAD relaxed them, and then, with every mass set to 25 u, melted the middle of the stack at 5000 K, held it at 3200 K for 4.5 ps, cooled it to 1400 K in 9 ps and then to 100 K, and relaxed it. r²SCAN at 500 eV (PAW, Γ point, dipole correction) then relaxed it for up to 12 steps, towards 0.12 eV/Å. Atoms tagged 0 stayed where the potentials put them, and those tagged 2 moved as one body. The undoped stacks' and crystalline oxides' values were calculated beforehand in the DFT code, with the same PAW files. A threshold shift is the vacuum step of a blank, which is the same stack with a layer of HfO₂, less this stack's.", "check_against_measurements": "This method missed its check: for six elements, differences between mean shifts were 0.32 V off, where 0.25 was allowed and predicting no change gives 0.44. That supports a large change's direction, and not its size. The other quantities are unchecked. No measured shift was compared for Ba. No measured shift was compared for Ge.", "limits": "There is no silicon channel, gate metal or fixed charge, and the layer was put at the interface by hand. The potentials have no explicit long-range electrostatics. PET-MAD's energies favour large dipoles more than r²SCAN's do, so it probably exaggerates differences between layers. The slab's free faces can set its gap. The melt's height is fixed by an assumed volume for each oxide, which the added thickness mostly repeats.", "note": "This is one small glass. Its step scatters from glass to glass by 0.6 to 1.2 V, depending on the layer, so only the mean of many is a prediction. A state's shares are as the DFT code divides it among the atoms, and another division would give other shares.", "zero_of_the_shifts": "The blank only adds HfO₂ to HfO₂, which should shift nothing, yet its vacuum step lies 0.26 ± 0.05 V from that of the stack with no layer, for an unknown cause. So the zero of these shifts is unsure by about that much, and those from the blank were mostly more negative than the measured ones.", "threshold_shift_of_all_cells_V": {"mean": -0.513, "standard_error": 0.077, "cells": 126, "mean_from_the_stack_with_no_layer": -0.243}, "r2SCAN": {"vacuum_step_hafnia_less_silica_eV": -2.947, "slab_gap_eV": 0.836, "highest_filled_state_shares": {"O": 0.94, "Si": 0.06, "Hf": 0.0, "Ba": 0.0, "Ge": 0.0}, "lowest_empty_state_shares": {"O": 0.6, "Si": 0.02, "Hf": 0.12, "Ba": 0.01, "Ge": 0.25}, "threshold_shift_V": 1.53, "largest_force_left_eV_per_angstrom": 0.113, "dopants": {"Ba": {"effective_coordination_number": 6.13, "oxygen_bond_angstrom": 2.699, "share_of_its_oxygens_on_Si": 0.36, "share_of_its_oxygens_on_Hf": 0.71}, "Ge": {"effective_coordination_number": 4.14, "oxygen_bond_angstrom": 1.768, "share_of_its_oxygens_on_Si": 0.38, "share_of_its_oxygens_on_Hf": 0.52}}, "Si_O_Si_bridges": 41, "oxygens_on_one_Si": 14, "O_O_bonds": 0}, "structure_from_the_learned_potentials": {"cell_angstrom": [10.5, 10.5, 29.0], "elements": "O O O O O O Si O O O O O Si Si O O Si O O Si O O Si Si O O O Si O Si Si O O O O O Si O O O Si O O Si Si Si O Si Si Si Si Si O O Si Si O O O O O Si O O Si O O O O O O O Hf O Hf Hf O Hf Hf Hf O Hf O O O O O O O Hf Hf O Hf Hf O O O O Hf O O O Hf O O O O Hf O O O O O Hf O O O Hf Hf Hf O Hf O O O Hf Hf O O O O O O O O O O Hf Hf O O O Hf O Ba O O O Ge O O O Ge Ge O Ba O Ge O O O O O O Ge Ge", "tags": "1101110100001111010000111111010101100110101000101111100111111001100000012111212122221221212121112122112121121112211121111222212211221222212111221111111111111111111111", "positions_angstrom": [[10.332, 8.344, 11.41], [4.698, 3.946, 12.755], [5.738, 10.232, 6.168], [6.101, 6.487, 13.431], [6.156, 4.399, 15.173], [4.22, 2.465, 10.505], [6.43, 6.566, 7.396], [3.473, 8.231, 14.081], [1.25, 0.537, 7.281], [0.655, 1.933, 5.161], [3.642, 8.702, 6.606], [6.142, 5.999, 8.918], [8.582, 3.164, 12.735], [4.849, 6.386, 9.819], [10.057, 1.368, 8.962], [6.094, 9.039, 12.829], [0.728, 7.141, 7.797], [4.399, 2.991, 7.908], [9.621, 7.134, 5.251], [8.644, 1.46, 8.135], [10.139, 5.967, 7.555], [3.02, 0.403, 5.488], [6.443, 9.049, 16.877], [0.859, 4.567, 12.336], [7.868, 7.611, 11.667], [0.698, 5.818, 11.34], [1.464, 9.765, 13.306], [3.681, 9.033, 15.514], [0.461, 9.756, 5.056], [6.349, 7.562, 12.244], [0.999, 1.764, 8.318], [4.031, 5.125, 10.436], [2.16, 6.698, 7.145], [1.055, 7.414, 9.348], [8.135, 1.763, 12.039], [4.944, 6.432, 6.682], [1.363, 0.512, 5.665], [7.724, 1.988, 9.43], [8.439, 10.09, 10.669], [7.773, 0.113, 7.909], [3.828, 1.906, 8.872], [8.379, 9.39, 5.739], [9.133, 4.994, 16.121], [7.14, 9.61, 6.796], [4.124, 10.233, 6.546], [3.674, 7.267, 7.317], [6.048, 0.462, 10.94], [10.28, 2.947, 6.146], [2.804, 8.981, 12.787], [8.854, 8.892, 11.655], [3.808, 3.789, 11.337], [7.57, 0.986, 10.693], [2.351, 7.894, 11.673], [0.056, 8.493, 7.202], [9.87, 8.713, 5.749], [5.398, 10.432, 12.334], [0.762, 5.23, 13.837], [3.808, 10.116, 12.195], [7.518, 4.358, 12.458], [1.77, 4.331, 20.2], [0.825, 3.187, 15.607], [9.252, 5.818, 6.198], [8.962, 2.128, 6.684], [5.312, 7.28, 11.075], [1.006, 7.346, 10.929], [9.746, 4.379, 5.555], [3.961, 7.389, 8.912], [6.796, 8.162, 7.459], [7.65, 5.815, 6.604], [4.055, 0.388, 8.039], [0.745, 3.134, 7.461], [2.221, 1.855, 9.317], [5.204, 6.75, 22.414], [0.045, 7.377, 18.014], [7.535, 0.812, 14.617], [10.355, 8.587, 19.788], [5.203, 2.866, 23.888], [6.788, 8.449, 19.874], [3.453, 4.162, 23.518], [0.01, 3.282, 19.903], [1.704, 2.867, 23.89], [6.955, 9.413, 23.515], [10.454, 0.383, 22.129], [6.953, 2.912, 21.933], [3.512, 9.873, 18.455], [5.206, 8.118, 23.886], [5.203, 0.058, 23.94], [5.026, 8.422, 16.314], [3.452, 2.911, 21.933], [1.78, 5.697, 18.67], [3.454, 9.412, 23.515], [7.284, 2.311, 18.237], [6.951, 4.162, 23.518], [6.922, 3.389, 19.859], [5.206, 4.318, 19.782], [0.004, 4.729, 18.373], [3.454, 0.384, 22.126], [5.168, 9.638, 20.218], [8.702, 6.748, 22.416], [10.457, 8.163, 21.929], [1.633, 9.517, 20.035], [8.788, 1.844, 20.306], [10.454, 9.41, 23.517], [1.746, 1.787, 20.223], [3.455, 5.635, 22.128], [3.143, 7.119, 18.3], [7.245, 4.775, 17.877], [1.703, 6.748, 22.413], [10.291, 8.231, 15.21], [2.293, 8.685, 16.35], [8.682, 7.094, 20.051], [8.704, 8.117, 23.886], [8.703, 0.059, 23.945], [7.588, 3.364, 16.34], [1.344, 5.973, 16.314], [10.397, 10.029, 18.28], [10.454, 2.91, 21.936], [8.739, 0.825, 18.598], [1.74, 0.53, 18.598], [3.523, 3.248, 19.745], [0.005, 2.016, 18.346], [5.205, 1.499, 22.415], [3.455, 8.162, 21.931], [1.703, 5.308, 23.941], [5.203, 5.308, 23.942], [8.844, 5.8, 18.45], [1.703, 1.498, 22.417], [8.705, 2.868, 23.89], [8.934, 9.532, 13.184], [5.342, 1.748, 20.225], [8.7, 5.308, 23.944], [6.952, 5.634, 22.128], [1.568, 7.014, 20.287], [6.957, 8.163, 21.93], [1.703, 8.117, 23.884], [6.956, 0.386, 22.127], [1.704, 0.058, 23.943], [3.402, 8.32, 19.845], [10.452, 4.162, 23.519], [3.094, 4.336, 18.037], [5.241, 7.132, 20.22], [8.489, 9.66, 19.835], [8.706, 1.5, 22.418], [10.451, 5.635, 22.13], [5.041, 5.881, 17.275], [2.263, 3.808, 11.983], [3.74, 1.76, 18.312], [1.599, 0.887, 16.577], [10.445, 9.594, 14.095], [7.05, 7.832, 17.838], [6.419, 1.84, 15.826], [6.326, 10.258, 18.058], [4.876, 0.467, 18.991], [0.895, 7.703, 16.446], [5.91, 0.951, 13.471], [3.775, 2.352, 15.41], [10.076, 3.558, 12.256], [0.24, 4.824, 15.452], [8.694, 4.436, 20.0], [7.399, 9.638, 15.748], [3.932, 0.048, 15.305], [8.895, 1.626, 16.551], [10.04, 0.677, 14.686], [8.418, 2.807, 14.33], [6.115, 4.744, 13.447], [0.126, 1.645, 16.126]]}, "structure_after_r2SCAN": {"cell_angstrom": [10.5, 10.5, 29.0], "elements": "O O O O O O Si O O O O O Si Si O O Si O O Si O O Si Si O O O Si O Si Si O O O O O Si O O O Si O O Si Si Si O Si Si Si Si Si O O Si Si O O O O O Si O O Si O O O O O O O Hf O Hf Hf O Hf Hf Hf O Hf O O O O O O O Hf Hf O Hf Hf O O O O Hf O O O Hf O O O O Hf O O O O O Hf O O O Hf Hf Hf O Hf O O O Hf Hf O O O O O O O O O O Hf Hf O O O Hf O Ba O O O Ge O O O Ge Ge O Ba O Ge O O O O O O Ge Ge", "tags": "1101110100001111010000111111010101100110101000101111100111111001100000012111212122221221212121112122112121121112211121111222212211221222212111221111111111111111111111", "positions_angstrom": [[10.416, 8.123, 11.523], [4.858, 3.868, 12.649], [5.738, 10.232, 6.168], [6.317, 6.383, 13.339], [6.378, 4.287, 15.007], [4.312, 2.363, 10.448], [6.43, 6.566, 7.396], [3.631, 8.105, 13.955], [1.25, 0.537, 7.281], [0.655, 1.933, 5.161], [3.642, 8.702, 6.606], [6.142, 5.999, 8.918], [8.748, 3.041, 12.573], [4.843, 6.366, 9.8], [10.056, 1.365, 8.957], [6.208, 8.961, 12.823], [0.728, 7.141, 7.797], [4.214, 3.09, 7.858], [9.621, 7.134, 5.251], [8.644, 1.46, 8.135], [10.139, 5.967, 7.555], [3.02, 0.403, 5.488], [6.712, 9.002, 16.651], [0.978, 4.443, 12.15], [7.902, 7.555, 11.498], [0.824, 5.627, 11.076], [1.63, 9.665, 13.15], [3.908, 8.966, 15.344], [0.461, 9.756, 5.056], [6.428, 7.499, 12.171], [0.999, 1.764, 8.318], [4.069, 5.082, 10.406], [2.16, 6.698, 7.145], [1.043, 7.492, 9.326], [8.244, 1.575, 12.021], [4.944, 6.432, 6.682], [1.363, 0.512, 5.665], [7.757, 1.965, 9.458], [8.635, 9.99, 10.547], [7.773, 0.113, 7.909], [3.804, 1.935, 8.779], [8.379, 9.39, 5.739], [9.369, 4.936, 15.951], [7.14, 9.61, 6.796], [4.124, 10.233, 6.546], [3.674, 7.267, 7.317], [6.201, 0.247, 10.83], [10.28, 2.947, 6.146], [2.939, 8.821, 12.654], [8.95, 8.774, 11.548], [3.922, 3.7, 11.242], [7.691, 0.84, 10.615], [2.444, 7.684, 11.621], [0.056, 8.493, 7.202], [9.87, 8.713, 5.749], [5.487, 10.307, 12.213], [0.776, 5.237, 13.579], [3.928, 9.936, 12.015], [7.675, 4.217, 12.278], [2.08, 4.393, 19.998], [1.08, 3.17, 15.283], [9.252, 5.818, 6.198], [8.962, 2.128, 6.684], [5.305, 7.241, 11.083], [1.087, 7.204, 10.871], [9.746, 4.379, 5.555], [3.961, 7.389, 8.912], [6.796, 8.162, 7.459], [7.65, 5.815, 6.604], [4.055, 0.388, 8.039], [0.745, 3.134, 7.461], [2.208, 1.83, 9.333], [5.505, 6.837, 22.197], [0.326, 7.373, 17.799], [7.67, 0.738, 14.298], [10.651, 8.612, 19.56], [5.504, 2.953, 23.67], [7.077, 8.521, 19.639], [3.754, 4.249, 23.3], [0.302, 3.356, 19.705], [2.005, 2.954, 23.673], [7.256, 9.5, 23.298], [10.755, 0.471, 21.912], [7.254, 3.0, 21.716], [3.8, 9.892, 18.238], [5.507, 8.206, 23.668], [5.504, 0.146, 23.722], [5.281, 8.375, 16.118], [3.753, 2.999, 21.715], [2.068, 5.721, 18.458], [3.755, 9.5, 23.298], [7.547, 2.241, 18.032], [7.252, 4.25, 23.3], [7.211, 3.407, 19.613], [5.488, 4.347, 19.557], [0.274, 4.774, 18.186], [3.755, 0.472, 21.908], [5.45, 9.704, 20.041], [9.003, 6.836, 22.198], [10.758, 8.25, 21.712], [1.921, 9.574, 19.813], [9.06, 1.918, 20.111], [10.755, 9.497, 23.299], [2.112, 1.836, 20.02], [3.756, 5.722, 21.911], [3.467, 7.11, 18.116], [7.51, 4.716, 17.706], [2.004, 6.836, 22.196], [10.473, 8.186, 15.029], [2.528, 8.656, 16.213], [8.98, 7.14, 19.845], [9.005, 8.205, 23.669], [9.004, 0.146, 23.727], [7.842, 3.275, 16.15], [1.583, 5.948, 16.056], [10.698, 10.029, 18.052], [10.756, 2.997, 21.718], [9.098, 0.873, 18.408], [2.019, 0.57, 18.376], [3.81, 3.274, 19.506], [0.342, 2.018, 18.259], [5.506, 1.586, 22.197], [3.756, 8.249, 21.713], [2.004, 5.395, 23.723], [5.504, 5.396, 23.725], [9.085, 5.812, 18.247], [2.005, 1.586, 22.2], [9.006, 2.955, 23.673], [9.0, 9.455, 13.063], [5.618, 1.792, 20.003], [9.001, 5.396, 23.726], [7.253, 5.722, 21.91], [1.856, 7.077, 20.07], [7.258, 8.25, 21.712], [2.004, 8.204, 23.667], [7.257, 0.474, 21.91], [2.006, 0.145, 23.725], [3.692, 8.359, 19.623], [10.754, 4.25, 23.302], [3.35, 4.336, 17.8], [5.55, 7.201, 20.014], [8.794, 9.71, 19.632], [9.007, 1.587, 22.201], [10.752, 5.722, 21.912], [5.328, 5.847, 17.046], [2.405, 3.701, 11.955], [4.051, 1.779, 18.061], [1.834, 0.892, 16.341], [10.579, 9.5, 13.86], [7.361, 7.8, 17.609], [6.691, 1.74, 15.632], [6.578, 10.168, 17.864], [5.16, 0.488, 18.77], [1.128, 7.678, 16.219], [5.953, 0.91, 13.295], [4.043, 2.296, 15.141], [10.232, 3.386, 12.059], [0.448, 4.802, 15.228], [8.964, 4.486, 19.808], [7.64, 9.608, 15.513], [4.154, -0.032, 15.083], [9.268, 1.658, 16.403], [10.242, 0.631, 14.39], [8.631, 2.731, 14.176], [6.299, 4.642, 13.286], [0.401, 1.603, 15.74]]}, "run_times": ["melt and quench of 2 cells with the learned potential PET-MAD, 64 runs (166 atoms): 2,185 to 6,612 s each on 4 vCPUs (AMD EPYC, Intel Xeon).", "r²SCAN relaxation, 128 runs (166 atoms): 106 to 1,053 s each on 16 vCPUs (AMD EPYC, Intel Xeon).", "HSE06 single point, 4 runs (166 atoms): 388 to 528 s each on 16 vCPUs (AMD EPYC)."]}